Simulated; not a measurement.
{"title": "H(g) + H* → H₂(g), at a surface Si atom that is rebonded to a step on H-covered Si(001)-2×1 with rebonded SB steps", "sort": "abstraction by a radical", "process": "epitaxy on Si from the vapour, or its doping, pretreatment or contamination", "equation": "H(g) + H* → H₂(g)", "surface": "H-covered Si(001)-2×1 with rebonded SB steps: a strip of the top layer, three dimers long, that repeats every eight surface spacings. The steps cross its dimer rows, and the lower terrace's first atoms are bonded to their edges. Each dangling bond bears H. The site is a surface Si atom that is rebonded to a step. In the equation, * marks a group on the surface.", "molecules": ["atomic hydrogen"], "series": [{"series": "abstraction by a radical, as the face changes (reaction: H(g) + H* → H₂(g); crystal: Si; cover of the other sites: H)", "what_changes": "the face", "here": "(001)-2×1 with rebonded SB steps, at a surface Si atom that is rebonded to a step"}, {"series": "abstraction by a radical, as the reaction changes (crystal: Si; face: (001)-2×1 with rebonded SB steps; cover of the other sites: H; at a surface Si atom that is rebonded to a step)", "what_changes": "the reaction", "here": "H(g) + H* → H₂(g)"}], "method": {"slab": "The slab has 7 atomic layers, and was built at the bulk's r²SCAN+rVV10 lattice constants. Its lowest two layers are held, as is the underside's ending of H. The top's reconstruction and cover were chosen, and weren't tested against others. For this record DFT relaxed all but the 128 held atoms of the slab's 296 (Si₂₀₄H₉₂), in a periodic cell of 15.37 by 30.75 Å at 90° (4.73 nm²) that is 27.5 Å high.", "dft": "Plane-wave PAW DFT in our DFT code, with a cutoff of 510 eV (around which the plane waves fade out), the single k-point (0.25, 0.25), Gaussian smearing of 0.02 eV and a dipole correction. Each gas is one molecule in a box, at the same cutoff. Structures were converged on r²SCAN+rVV10's own forces, to 0.03 eV/Å unless a doubt says otherwise, by our optimiser, in which a learned potential only chooses the next point. Each energy is then a single point with a search for lower electronic states, magnetic ones included. The values in HSE06-D3(BJ), rev-vdW-DF2 and RPBE are such single points on r²SCAN+rVV10's structures, and not those methods' own minima or saddles. RPBE has no dispersion term, so can put a state that dispersion binds, as it does a large adsorbed molecule, far too high.", "search": "Paths were searched with the potential PET-MAD (PET-MAD-S 1.6, learned from r²SCAN without spin), with D3(BJ) added. From 1 choice of reacting atoms it relaxed 96 poses with the bonds half made, tried to climb from 2 of them to saddles, and drove the bonds from 10 other starts, and found 11 paths, repeats included. One of the lowest paths was then tried in DFT. A lower path, or another reaction altogether, may exist. Any barrier between the gas and the path's start wasn't searched for in DFT.", "clusters": "A value “on a cluster” is the slab's in HSE06-D3(BJ), plus the named method's less HSE06-D3(BJ)'s on H11Si4, which is cut from each structure around the reacting atoms, with H on its 9 cut bonds. A gas is its own cluster. Those runs are our DFT code's, all-electron and scalar-relativistic, with the functionals in x2c-TZVPPall with added diffuse functions, and with no counterpoise correction. CCSD(T) is on restricted Hartree–Fock orbitals, with a frozen core and frozen natural orbitals, in x2c-TZVPPall, and MP2 adds the step to x2c-QZVPPall with diffuse functions, without extrapolating. Whatever the cluster leaves out, such as most of a molecule's binding by dispersion, stays the hybrid's. As a test of the cut, the change from r²SCAN+rVV10 to HSE06-D3(BJ) in the reaction energy differs by 0.05 eV between cluster and slab, or 5% of that value.", "zero_point_terms": "They are harmonic, from the vibrations of 6 atoms at and around the reacting bonds, with all the others held. Each is for r²SCAN+rVV10's own states, and needn't suit a method whose value is between others."}, "known_errors": ["This sort of step missed our check against measurements. Against 3 measured activation energies for an H atom to take hydrogen from silicon or diamond, with zero-point terms added and the lowest of our mechanisms for each, r²SCAN+rVV10 was off by 0.15 eV on average (131% of their mean size), and too low in each. Most of that error is diamond's, as silicon has almost no barrier.", "In 94 random steps of this kind, a second search with two to four times the tries found a path more than 0.1 eV lower, or one with no barrier, in 6, where barriers averaged 1.0 eV. Six slower ones hadn't ended, and neither search can find a mechanism that wasn't among its routes.", "On our structures, mostly of non-metals, VASP's single points repeated 133 of r²SCAN+rVV10's barriers to 0.008 eV on average (1% of their mean size), and 159 reaction energies to 0.012 eV (1%). A finer k-mesh moved such values by under 0.01 eV on average (under 1%), and by 0.17 eV at most.", "Energies are electronic ones, extrapolated to no smearing, with no zero-point, thermal or entropy terms and no spin–orbit coupling. They hold for this slab and coverage, and the slab's size wasn't varied for this case."], "reacting_bonds": {"site_and_mechanism": "the radical bonds to the H atom", "bonds_to_form": ["H297–H295"], "bonds_to_break": ["Si23–H295"]}, "outcome": "No barrier was found along this path. DFT followed it downhill to the reacted state. It starts 0.03 eV below the reactants apart, with the gas's nearest atom 2.4 Å from one of the surface's.", "values": [{"quantity": "barrier from the path's start to its end", "definition": "No saddle was found, in r²SCAN+rVV10. The other methods didn't test that.", "eV": {"r²SCAN+rVV10": 0.0}}, {"quantity": "reaction energy", "definition": "The energy of the products apart less that of the reactants apart. It's negative where the step releases energy. The surface after was relaxed from this path's end, and may not be in its lowest form.", "eV": {"r²SCAN+rVV10": -1.16, "CCSD(T) on a cluster": -1.1, "HSE06-D3(BJ)": -1.08, "rev-vdW-DF2": -1.28, "RPBE": -1.22, "ωB97M-V on a cluster": -1.05}, "agreement": "The slab's 3 methods with dispersion agree on the sign, and span 0.20 eV, or 17% of r²SCAN+rVV10's value. RPBE, without dispersion, has the same sign as r²SCAN+rVV10.", "zero_point_term_to_add_eV": {"r²SCAN+rVV10": 0.06}}, {"quantity": "reaction energy before anything leaves", "definition": "The energy of the path's end less that of the reactants apart.", "eV": {"r²SCAN+rVV10": -1.18, "CCSD(T) on a cluster": -1.13, "HSE06-D3(BJ)": -1.12, "rev-vdW-DF2": -1.32, "RPBE": -1.22, "ωB97M-V on a cluster": -1.07}, "agreement": "The slab's 3 methods with dispersion agree on the sign, and span 0.20 eV, or 17% of r²SCAN+rVV10's value. RPBE, without dispersion, has the same sign as r²SCAN+rVV10.", "zero_point_term_to_add_eV": {"r²SCAN+rVV10": 0.1}}, {"quantity": "desorption energy of what leaves", "definition": "The energy of the products apart less that of the path's end. It includes the surface's relaxation afterwards, and no barrier to it was searched for.", "eV": {"r²SCAN+rVV10": 0.02, "CCSD(T) on a cluster": 0.03, "HSE06-D3(BJ)": 0.04, "rev-vdW-DF2": 0.04, "RPBE": 0.0, "ωB97M-V on a cluster": 0.03}, "agreement": "The slab's 3 methods with dispersion agree on the sign, and span 0.02 eV.", "zero_point_term_to_add_eV": {"r²SCAN+rVV10": -0.04}}], "states": {"about": "All of these are r²SCAN+rVV10's, unless a key names another method. An atom's number is its place in the cell, and a bonded neighbour is any atom within about 1.3 times the sum of the covalent radii, which at a saddle can be a mere contact. Energies count from the surface before the step, with any arriving gas far away. Stiff vibrations are the harmonic ones above 1300 cm⁻¹, of the atoms around the reacting bonds alone. Bader's charges are left out where their basins were doubtful, and on a slab with covalent bonds between like atoms, where their signs can mislead. Löwdin's are on another scale, and are too positive by the electrons that their orbitals miss, as their mean shows. Atoms' moments are Hirshfeld's. A slab's gap and edges are those of the whole thin slab at its k-points, surface states and underside included, so they aren't the material's own. Those points omit Γ, so they can overstate even the slab's gap, and serve only to compare states. Where a molecule has no bound empty level, its LUMO is a state of its box. The dipole is the whole cell's, and is positive where its positive end is on top.", "in_order": [{"state": "the surface before the step", "is": "a minimum", "lengths_Å": {"Si23–H295": 1.49}, "stiff_vibrations_per_cm": [2156], "bonded_neighbours_Å": {"Si23": "H295 1.49, Si55 2.38, Si54 2.40, Si27 2.50", "H295": "Si23 1.49"}, "loewdin_charges_e": {"Si23": 0.17, "H295": -0.04, "mean of all atoms": 0.04}, "gap_eV": {"r²SCAN+rVV10": 1.42, "HSE06-D3(BJ)": 1.85}, "band_edges_from_the_vacuum_eV": {"r²SCAN+rVV10": {"highest_filled": -5.29, "lowest_empty": -3.87}, "HSE06-D3(BJ)": {"highest_filled": -5.52, "lowest_empty": -3.67}}, "dipole_e_Å": 0.47}, {"state": "the arriving gas", "is": "an atom of H", "bonded_neighbours_Å": {"H297": "none"}, "loewdin_charges_e": {"H297": 0.0, "mean of all atoms": 0.0}, "moments_muB": {"molecule": 1.0, "H297": 1.0}}, {"state": "the path's start", "is": "no minimum, but the point from which DFT's free relaxation began, as the potential's search placed it", "energy_eV": -0.03, "lengths_Å": {"H297–H295": 2.39, "Si23–H295": 1.5}}, {"state": "the path's end", "is": "a minimum", "energy_eV": -1.18, "lengths_Å": {"H297–H295": 0.74, "Si23–H295": 3.39}, "stiff_vibrations_per_cm": [4392], "bonded_neighbours_Å": {"Si23": "Si55 2.38, Si54 2.39, Si27 2.50", "H295": "H297 0.74", "H297": "H295 0.74"}, "loewdin_charges_e": {"Si23": 0.03, "H295": 0.03, "H297": 0.04, "mean of all atoms": 0.04}, "moments_muB": {"cell": 1.0, "Si23": 0.59}, "gap_eV": {"r²SCAN+rVV10": 1.2, "HSE06-D3(BJ)": 1.55}, "dipole_e_Å": 0.46}, {"state": "the surface after the step", "is": "a minimum", "bonded_neighbours_Å": {"Si23": "Si55 2.38, Si54 2.39, Si27 2.50"}, "loewdin_charges_e": {"Si23": 0.03, "mean of all atoms": 0.04}, "moments_muB": {"cell": 1.0, "Si23": 0.61}, "gap_eV": {"r²SCAN+rVV10": 1.2, "HSE06-D3(BJ)": 1.56}, "band_edges_from_the_vacuum_eV": {"r²SCAN+rVV10": {"highest_filled": -5.08, "lowest_empty": -3.88}, "HSE06-D3(BJ)": {"highest_filled": -5.26, "lowest_empty": -3.7}}, "dipole_e_Å": 0.46}, {"state": "the leaving gas", "is": "a molecule of H₂", "lengths_Å": {"H297–H295": 0.74}, "stiff_vibrations_per_cm": [4430], "bonded_neighbours_Å": {"H295": "H297 0.74", "H297": "H295 0.74"}, "loewdin_charges_e": {"H295": 0.04, "H297": 0.04, "mean of all atoms": 0.04}, "homo_lumo_gap_eV": {"r²SCAN+rVV10": 10.91, "HSE06-D3(BJ)": 11.49}}]}, "structures": {"about": "Positions in Å of the reacting groups and the atoms that hold them, with the vacuum along +z. The slab is periodic in its plane, so two bonded atoms may be printed a cell apart. The minima and saddles are r²SCAN+rVV10's.", "the path's start": "Si23 7.71 10.63 13.74; Si27 7.75 13.13 13.57; Si54 5.77 9.88 12.56; Si55 9.61 9.85 12.53; H295 7.73 10.15 15.16; H297 7.75 10.26 17.55", "the path's end": "Si23 7.71 10.66 13.69; Si27 7.75 13.15 13.56; Si54 5.76 9.87 12.56; Si55 9.61 9.84 12.53; H295 8.17 9.25 16.74; H297 8.23 8.98 17.43"}, "run_times": ["relaxations with the learned potential PET-MAD and D3(BJ) (296 atoms): 41 s on 8 vCPUs (AMD EPYC).", "search for the step's paths with the learned potential PET-MAD and D3(BJ) (297 atoms): 1,751 s on 16 vCPUs (AMD EPYC).", "r²SCAN+rVV10 relaxation in our DFT code, with the learned potential PET-MAD choosing the steps (296 atoms): 240 s on 16 vCPUs (AMD EPYC).", "a run of our DFT code that needed more memory, 2 runs (296 atoms): 124 to 167 s each on 16 vCPUs (AMD EPYC).", "r²SCAN+rVV10 single point in our DFT code, with a search for lower electronic states, 5 runs (295 to 297 atoms): 185 to 582 s each on 32 vCPUs (AMD EPYC).", "r²SCAN+rVV10 relaxation of a molecule in our DFT code, with the learned potential PET-MAD choosing the steps, 2 runs (1 to 2 atoms): 19 to 35 s each on 8 vCPUs (AMD EPYC).", "r²SCAN+rVV10 single point of a molecule in our DFT code, with a search for lower electronic states, 2 runs (1 to 2 atoms): 17 to 34 s each on 8 vCPUs (AMD EPYC).", "r²SCAN+rVV10 search for saddles and their ends in our DFT code, with the learned potential PET-MAD choosing the steps (297 atoms): 1,277 s on 32 vCPUs (AMD EPYC).", "r²SCAN+rVV10 relaxation in our DFT code, with the learned potential PET-MAD choosing the steps, 2 runs (295 to 297 atoms): 326 to 633 s each on 32 vCPUs (AMD EPYC).", "rev-vdW-DF2 single point of a molecule in our DFT code, with a search for lower electronic states, 2 runs (1 to 2 atoms): 10 to 23 s each on 8 vCPUs (AMD EPYC, Intel Xeon).", "RPBE single point of a molecule in our DFT code, with a search for lower electronic states, 2 runs (1 to 2 atoms): 7 s each on 8 vCPUs (AMD EPYC).", "HSE06-D3(BJ) single point of a molecule in our DFT code, with a search for lower electronic states, 2 runs (1 to 2 atoms): 8 to 11 s each on 8 vCPUs (AMD EPYC).", "rev-vdW-DF2 single point in our DFT code, with a search for lower electronic states (296 atoms): 146 s on 32 vCPUs (AMD EPYC).", "RPBE single point in our DFT code, with a search for lower electronic states (296 atoms): 172 s on 16 vCPUs (AMD EPYC).", "HSE06-D3(BJ) single point in our DFT code, with a search for lower electronic states (296 atoms): 45 s on one H200.", "rev-vdW-DF2 single points on 3 structures in our DFT code, with a search for lower electronic states (297 atoms): 517 s on 32 vCPUs (AMD EPYC).", "RPBE single points on 3 structures in our DFT code, with a search for lower electronic states (297 atoms): 448 s on 32 vCPUs (AMD EPYC).", "HSE06-D3(BJ) single points on 3 structures in our DFT code, with a search for lower electronic states (297 atoms): 135 s on one H200.", "r²SCAN+rVV10 force constants by finite differences in our DFT code, 3 runs (295 to 297 atoms): 1,552 to 2,195 s each on 32 vCPUs (AMD EPYC).", "r²SCAN+rVV10 force constants by finite differences in our DFT code, 2 runs (1 to 2 atoms): 24 to 26 s each on 8 vCPUs (AMD EPYC).", "r²SCAN+rVV10 force constants by finite differences in our DFT code (296 atoms): 1,034 s on 16 vCPUs (AMD EPYC).", "single points of a molecule or a capped cluster in HSE06-D3(BJ), ωB97M-V, r²SCAN+rVV10, in a triple-zeta basis, in our DFT code, 6 runs (1 to 15 atoms): 3 to 19 s each on 8 vCPUs (AMD EPYC).", "CCSD(T) of a molecule or a capped cluster in a triple-zeta basis, with MP2 in a quadruple-zeta one, in our DFT code, 6 runs (1 to 15 atoms): 2 to 351 s each on 8 vCPUs (AMD EPYC)."]}